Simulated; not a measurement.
{"formula": "Cr2MnFeN", "space_group": "P4/mmm", "property": "optical response and colour of a metal", "method": {"name": "r²SCAN", "program": "dft", "known_error": "In our tests on 21 metals, its reflectance near 633 nm missed the measured one by 4 percentage points in the median, but by 19 to 28 in copper, TiN and AuAl₂, and in an earlier test by 38 in VN."}, "notes": ["The spectrum is that of independent particles, without local fields or spin–orbit coupling. The free electrons' damping isn't calculated, but taken as 0.1 eV. The transitions between bands are smeared by 0.1 eV, and their lifetimes, which would smooth peaks and dips, are left out.", "A reflectance is a flat surface's at normal incidence, and the colour is that of its mirror reflection in daylight. They and ε are means over polarisations. The film is free-standing and has that mean ε, and the sunlight is AM1.5G. The sphere is far smaller than the wavelength, and a value for a range is a mean over photon energy.", "These are the figures of the magnetic order that is given, and can change much with that order. The plasma energy and colour can be far off if the moments are false.", "The lowest plasmon is taken as the first energy at which ε₁ rises through zero with an ε₂ under 2, or under 5 if that zero is sharp. The strongest peak of energy loss can lie far higher. Over 8 eV ε₁ often grazes zero, so the plasmon can be many eV wide, and another zero could have counted. Its energy hasn't been tested against measurement.", "The remaining notes are on the crystal's structure and ground state.", "r²SCAN can give a metal moments that are too large, or that the real one lacks, and can choose the wrong order.", "r²SCAN puts the magnetic metals Cr, Fe and Co too low in energy beside many of their compounds, so this crystal's energy above the hull may be too high."], "structure": {"cell": {"a": 3.871, "c": 3.862}, "sites": [["Cr", "2e", 0, 0.5, 0.5], ["Mn", "1a", 0, 0, 0], ["Fe", "1c", 0.5, 0.5, 0], ["N", "1d", 0.5, 0.5, 0.5]], "relaxed_in": "r²SCAN", "starting_structure": "a calculated one from the Alexandria database"}, "values": {"unscreened_plasma_energy_of_free_electrons_eV": 4.18, "polarisation_of_plasmon_and_onset": "none, as they are those of the mean ε", "lowest_plasmon_eV": 12.87, "interband_onset_eV": null, "reflectance_percent": {"450 nm": 51, "550 nm": 53, "633 nm": 51, "650 nm": 50}, "permittivity_at_633_nm": {"ε1": 7.0, "ε2": 21}, "interband_ε2": {"0.5 eV": 26, "0.75 eV": 15, "1 eV": 15, "1.25 eV": 20, "1.5 eV": 23, "2 eV": 21, "3 eV": 15, "5 eV": 10}, "colour_CIELAB": {"L*": 77, "a*": -3, "b*": 2, "C*": 3}, "sunlight_absorbed_by_an_opaque_piece_percent": 47, "daylight_through_a_10_nm_film_percent": 20, "width_of_hyperbolic_range_eV": 0.0, "absorption_of_a_small_sphere_in_water_um2_per_um3": {"400 to 700 nm": 13, "700 to 1350 nm": 5.3}, "mean_interband_ε2_from_800_to_2500_nm": 18}, "ground_state": {"method": "r²SCAN", "program": "dft", "energy_above_hull_meV_per_atom": 163, "magnetic_order": "ferrimagnetic"}, "notes_on_the_results": {"notes": ["The free electrons' plasma energy is 4.18 eV (4.1 across c and 4.3 along c). The mean ε₁ first rises through zero at 0.92 eV, but with an ε₂ of 16 that is too damped to count as a plasmon. The lowest zero that is sharp, or has little loss, is the plasmon at 12.87 eV.", "Up to 8 eV, the mean ε₂ of the transitions between bands has a local peak of 24 at 1.4 eV. It is already over 1 at 0.3 eV, the lowest energy that is looked at, so no onset is given. A clear window, in which it stays under 1 just above the plasmon, is looked for only where the plasmon lies under 5 eV.", "At 633 nm, depending on the polarisation, it reflects 52% across c and 47% along c, a contrast of 5 points.", "The absorption of a small sphere of it in water has no strong, clear peak between 0.5 and 5 eV, but rises to 50 μm² per μm³ by 5 eV. The sphere's plasmon needs ε₁ near −3.5 and a small ε₂.", "From 3.21 eV to 4.90 eV, ε₁ is negative for one polarisation and positive for another, and that is the widest of several such stretches. But to count as hyperbolic it has to be larger in size than ε₂ in both, and no such range is 0.05 eV wide. Within that stretch it comes nearest at 3.96 eV, where ε is −1.9 + 9.9i across c and 1.9 + 10i along c."]}, "run_times": {"this_property": ["r²SCAN single point with independent-particle optics (5 atoms, 1,458 k-points, 74 bands, k·p interpolation between the k-points, spin-polarised): 93 s on 4 vCPUs (AMD EPYC)."]}}